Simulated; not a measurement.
{"formula": "Sr19Cu19O41", "space_group": "Cmmm", "property": "relaxed structure and formation energy", "method": {"name": "r²SCAN", "program": "dft", "known_error": "On oxides and halides in our tests, it missed measured formation enthalpies by 0.07 eV per atom and volumes by 1% on average. Its competing phases and elements may have used any of our builds. Put on one zero, their energies agreed within 0.13 meV per atom in nine of ten, but about one magnetic run in fifty ended in another state."}, "notes": ["A learned potential took the relaxation's first steps, and DFT finished it. No distortion of lower symmetry was looked for, except any that an order of spins or orbitals brings, so the crystal may be unstable against one.", "The hull is built from a list of measured and predicted phases of these elements, in the same method. Most of those were relaxed by a learned potential and then loosely by DFT, which in a few left the potential's cell as it was.", "In our tests the cohesive energies of 22 transition metals missed by 0.4 eV per atom on average, and a compound carries its elements' errors in proportion.", "The states at the Fermi level are averaged over about 0.1 eV.", "A label such as Sr1 counts that element's sites, in the structure's order.", "The formation energy is relative to fcc Sr (ferromagnetic in r²SCAN, unlike the real metal; the moments lower that metal by about 8 meV per Sr atom), fcc Cu and O₂ molecules.", "Our list of phases has no other structure of this formula, so none was compared.", "The relaxed crystal is itself among the listed phases, one from the Materials Project.", "Without a U, r²SCAN can turn an insulating oxide or halide with moments into a metal.", "r²SCAN can give a metal moments that are too large, or that the real one lacks, and can choose the wrong order."], "caution": "Some of these results are doubtful; see the notes after them.", "values": {"formation_energy_eV_per_atom": -1.877, "energy_above_hull_meV_per_atom": 24, "cohesive_energy_eV_per_atom": 4.72, "band_gap_eV": 0.0, "states_at_fermi_level_per_eV_per_atom": 0.14, "unenhanced_sommerfeld_coefficient_mJ_per_K2_per_mol_of_atoms": 0.32, "density_g_per_cm3": 5.72, "volume_Å3_per_atom": 12.96, "magnetic_order": "ferrimagnetic", "kind_of_order_is_decided_in_this_method": false, "net_moment_μB_per_formula_unit": 0.54, "dimensions_of_bonding": 3, "is_polar": false, "nearest_neighbours_Å": {"Cu–O": 1.76, "Sr–O": 2.57}, "neighbours": {"Sr1 and Sr9": "10 O at 2.65 to 2.76 Å", "Sr2, Sr3 and Sr10": "9 O at 2.57 to 2.77 Å", "Sr4, Sr5, Sr6, Sr7 and Sr8": "8 O at 2.60 to 2.65 Å [distorted SrO₈ cube]", "Cu1 and Cu3": "6 O (2 at 1.76 to 1.77 and 4 at 2.07 to 2.20 Å, the nearest two 171 to 180° apart) [CuO₆ octahedron, uneven bonds, angles 86 to 93°]", "Cu2, Cu9 and Cu10": "4 O at 1.82 to 1.92 Å [CuO₄ square]", "Cu4, Cu5, Cu6, Cu7 and Cu8": "4 O at 1.93 to 1.96 Å [CuO₄ square]", "O1, O2, O3, O7, O8, O9, O10, O11 and O12": "2 Cu at 1.76 to 1.96 Å (171 to 180° apart) and 4 Sr at 2.59 to 2.77 Å", "O4, O5 and O6": "2 Cu (1 at 1.82 to 1.84 and 1 at 2.07 to 2.20 Å) (178 to 179° apart) and 4 Sr at 2.57 to 2.66 Å"}, "shortest_distances_of_other_pairs_Å": {"Sr–Cu": 3.17, "Sr–Sr": 3.53, "Cu–Cu": 3.53}, "lowest_mixture_of_other_formulas": [{"formula": "SrCuO2", "space_group": "Cmcm", "share_of_atoms": 0.506, "formation_energy_eV_per_atom": -1.941, "structure_is_from": "the Materials Project"}, {"formula": "SrCu2O4", "space_group": "I4_1/a", "share_of_atoms": 0.266, "formation_energy_eV_per_atom": -1.467, "structure_is_by_analogy": true}, {"formula": "Sr2CuO3", "space_group": "Immm", "share_of_atoms": 0.228, "formation_energy_eV_per_atom": -2.317, "structure_is_from": "the Materials Project"}], "energy_above_that_mixture_meV_per_atom": 24}, "structure": {"cell": {"a": 5.52, "b": 105.177, "c": 3.528}, "sites": [["Sr", "2a", 0, 0, 0], ["Sr", "4i", 0, 0.0537, 0], ["Sr", "4i", 0, 0.1046, 0], ["Sr", "4i", 0, 0.1582, 0], ["Sr", "4i", 0, 0.2107, 0], ["Sr", "4i", 0, 0.2631, 0], ["Sr", "4i", 0, 0.3156, 0], ["Sr", "4i", 0, 0.368, 0], ["Sr", "4i", 0, 0.4205, 0], ["Sr", "4i", 0, 0.4746, 0], ["Cu", "2c", 0.5, 0, 0.5], ["Cu", "4j", 0, 0.0271, 0.5], ["Cu", "4j", 0, 0.0787, 0.5], ["Cu", "4j", 0, 0.1321, 0.5], ["Cu", "4j", 0, 0.1845, 0.5], ["Cu", "4j", 0, 0.2369, 0.5], ["Cu", "4j", 0, 0.2893, 0.5], ["Cu", "4j", 0, 0.3417, 0.5], ["Cu", "4j", 0, 0.3935, 0.5], ["Cu", "4j", 0, 0.4478, 0.5], ["O", "2b", 0.5, 0, 0], ["O", "4f", 0.25, 0.25, 0.5], ["O", "4i", 0, 0.08, 0], ["O", "8q", 0.2297, 0.0145, 0.5], ["O", "8q", 0.2313, 0.4351, 0.5], ["O", "8q", 0.2289, 0.406, 0.5], ["O", "8q", 0.2488, 0.1453, 0.5], ["O", "8q", 0.2506, 0.2239, 0.5], ["O", "8q", 0.2504, 0.3024, 0.5], ["O", "8q", 0.2496, 0.3285, 0.5], ["O", "8q", 0.2484, 0.3807, 0.5], ["O", "8q", 0.2506, 0.4603, 0.5]], "relaxed_in": "r²SCAN", "before_relaxation": {"source": "a calculated one from the Materials Project", "space_group": "Cmmm", "cell": {"a": 5.569, "b": 105.985, "c": 3.569}, "sites": [["Sr", "2a", 0, 0, 0], ["Sr", "4i", 0, 0.0535, 0], ["Sr", "4i", 0, 0.1043, 0], ["Sr", "4i", 0, 0.1579, 0], ["Sr", "4i", 0, 0.2105, 0], ["Sr", "4i", 0, 0.2631, 0], ["Sr", "4i", 0, 0.3158, 0], ["Sr", "4i", 0, 0.3686, 0], ["Sr", "4i", 0, 0.4211, 0], ["Sr", "4i", 0, 0.4747, 0], ["Cu", "2c", 0.5, 0, 0.5], ["Cu", "4j", 0, 0.027, 0.5], ["Cu", "4j", 0, 0.079, 0.5], ["Cu", "4j", 0, 0.1315, 0.5], ["Cu", "4j", 0, 0.1842, 0.5], ["Cu", "4j", 0, 0.2368, 0.5], ["Cu", "4j", 0, 0.2895, 0.5], ["Cu", "4j", 0, 0.3422, 0.5], ["Cu", "4j", 0, 0.3942, 0.5], ["Cu", "4j", 0, 0.448, 0.5], ["O", "2b", 0.5, 0, 0], ["O", "4f", 0.25, 0.25, 0.5], ["O", "4i", 0, 0.0789, 0], ["O", "8q", 0.2299, 0.0143, 0.5], ["O", "8q", 0.2299, 0.4354, 0.5], ["O", "8q", 0.2327, 0.4068, 0.5], ["O", "8q", 0.2475, 0.1447, 0.5], ["O", "8q", 0.25, 0.2237, 0.5], ["O", "8q", 0.2498, 0.3026, 0.5], ["O", "8q", 0.2497, 0.3289, 0.5], ["O", "8q", 0.2499, 0.3813, 0.5], ["O", "8q", 0.2498, 0.4605, 0.5]]}}, "notes_on_the_results": {"notes": ["Through its 8 to 10 O, each Sr shares faces with 2 to 6 Sr and 0 to 4 Cu, edges with 0 to 4 Sr and 4 to 8 Cu, and corners with 8 to 10 Sr. Through its 4 to 6 O, each Cu shares faces with 0 to 8 Sr, edges with 0 to 8 Sr, and corners with 4 to 6 Cu (Cu–O–Cu 171 to 180°).", "The magnetic order is undecided, since the lowest states are too close to rank with confidence."]}, "run_times": {"relaxation_and_ground_state": ["The learned potential PET-MAD, first guess at the structure, which DFT may not use (79 atoms): 25 s on 4 vCPUs (AMD EPYC).", "r²SCAN single point (79 atoms, 35 k-points, spin-polarised): 3.2 min on 4 vCPUs (Intel Xeon 6975P-C).", "r²SCAN single point, 19 runs: from 54 s (79 atoms, 70 k-points, light settings) to 21 min (79 atoms, 70 k-points, spin-polarised, light settings) on 16 vCPUs, summing to 89 min.", "r²SCAN single point, 2 runs (spin-polarised): 13 min (79 atoms, 384 k-points) and 20 min (158 atoms, 192 k-points) on 32 vCPUs (Intel Xeon).", "r²SCAN single point (79 atoms, 384 k-points, spin-polarised): 17 s on one H100 GPU.", "r²SCAN relaxation (79 atoms, 77 k-points, spin-polarised, 7 steps): 2.6 min on 16 vCPUs (AMD EPYC).", "r²SCAN single point, with its SCF unconverged (158 atoms, 48 k-points, spin-polarised, light settings): 32 min on 32 vCPUs (Intel Xeon).", "r²SCAN single point (158 atoms, 48 k-points, spin-polarised, light settings): 3.6 h on 32 vCPUs (Intel Xeon).", "r²SCAN single point with band energies (158 atoms, 192 k-points, bands at 56 k-points, spin-polarised): 17 min on 32 vCPUs (Intel Xeon).", "Together these used 184 vCPU-hours and 17 s of an H100."]}}